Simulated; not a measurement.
{"step": "Sc(MeCp)3* → Sc(MeCp)2* + (MeCp)*", "covered_by": "(MeCp)*, 4 in the cell, or 2.0 a nm²", "abbreviations": {"MeCp": "methylcyclopentadienyl, C6H7"}, "face": "Al₃Sc(111)", "about": "Part of a network of reactions for the thermal atomic layer deposition of Al3Sc on itself. The slab was cut from the crystal at rev-vdW-DF2's lattice (a = 4.094 Å), and is 7.3 Å thick, with its lowest 50% of atoms held and Al and Sc outermost. In rev-vdW-DF2 it had the lowest surface energy of 9 endings of 5 low-index faces that aren't polar, each in its smallest cell, at chemical potentials midway between those of the film's equilibria with its two neighbouring solids. In rev-vdW-DF2's tests of this slab with Cl, CO and an adatom, a finer k-mesh than the energies' moved an energy of adsorption by up to 0.03 eV (2.3%), a wider cell (where the site was the same) by 0.04 eV (2.8%), and more held layers by 0.11 eV (7.6%), where the percentages are of those energies' mean size.", "method": "Plane-wave PAW DFT in our DFT code. rev-vdW-DF2 made the structures and vibrations, from starts that learned potentials proposed, and r²SCAN+rVV10, optB88-vdW and RPBE are single points on those structures. optB88-vdW is close kin to rev-vdW-DF2, so their agreement shows little. RPBE has no dispersion, so it binds large fragments too weakly, to the slab and to each other. A star marks what is adsorbed. Energies are electronic, with no zero-point energy unless they say so. PET-MAD ran with D3 dispersion. The slab is Al84Sc28, with its lowest 56 atoms held, in a cell of 2.03 nm² by 30 Å, with a dipole correction. Its k-mesh is 2×2 shifted for structures and 2×2 shifted for energies, which are extrapolated from a Gaussian smearing of 0.2 eV. Each energy had a search for lower electronic states. rev-vdW-DF2's also tested for a magnet, and the other methods have spin only where it found one. In a bond or a structure the slab's atoms are marked (s) and the layer's (l), and z is from the slab's highest atom under the layer alone. Atoms count as bonded within 1.22 times the sum of their covalent radii plus 0.1 Å, and hollows of different stacking aren't told apart. Wavenumbers are with the slab held still, so by the reduced mass the stretch of a bond to one of its atoms is too low, by up to about half where that atom is much the lighter. The layer is held still too, so the stretch of a heavy atom's bond to one of its light atoms can be several times too low. The layer's copies are spectators, and whatever the equation names is added to them. Every structure has that same count, which stay whole on the slab but are arranged anew, and its energy is taken against the layer alone, as its own search arranged it, which needn't be the lowest way. What is added can squeeze the spectators into the rest of a small cell, which can cost more than on a wide face at this coverage. Only a metal atom that is added, bare or in a complex, may bond to spectators, and not if one of its ligands is their like. Any other bond to one counts as another species, and so as another step. Whether such a layer would form, or last at a process's temperature, isn't tested here. Each reactant and product is at its lowest found, in a cell of its own with the whole layer. But Sc(MeCp)3* was sought by landing the free molecule, so a lower form may lie behind a barrier. A path may pass through such a form, and the values still count from the given one.", "the_layer_alone_in_rev-vdW-DF2": {"copies_by_their_bonds": {"C to 1 Sc (×5)": 4}}, "search": "The learned potential PET-MAD began 32 scans, tried tops in 48 further arrangements of the spectators, and refined the lowest. DFT tried 2 of its lowest paths, and a lower one may exist. Moves between sites, of the spectators too, are taken to be faster than the step.", "known_errors": ["Against 15 barriers of small molecules on Ru, Rh, Ir and NiAl, derived from measurements (three are those of functionals that match molecular beams, one of them RPBE), the mean absolute error was 0.41 eV (46% of the mean size) in rev-vdW-DF2, 0.50 (55%) in r²SCAN+rVV10, 0.35 (39%) in optB88-vdW and 0.16 (18%) in RPBE. On average rev-vdW-DF2 put the 7 from the gas 0.56 eV (77%) too low, the 5 splittings on the surface 0.29 eV (31%) too low and the 3 recombinations 0.28 eV (22%) too high. In rev-vdW-DF2, 29 differences between them of over 0.2 eV (0.87 on average) were 58% off, and 86% had the right sign. So rev-vdW-DF2 missed our pass mark (0.2 eV and 25%, with differences under 50% off and 85% right in sign). RPBE met it. Trends between faces are barely tested. No measured case had a halogen, a precursor or a large ligand, or was on Mo or a silicide.", "In all 26 whole reactions that were checked against tabulated enthalpies (of metal halides, carbonyls and RuO₄), all four methods put the way from the gaseous precursor to the film too far uphill, by a mean 1.6 to 1.9 eV a molecule (47% to 57% of the mean size). Their spread doesn't show this error, and how it's shared among the steps is unknown.", "That check is of clean faces. Among spectators only two values were checked, water's binding among O on Ru and CO's barrier to burning among O on Rh (with 0.44 of a layer, against the measured 0.5), and the mean absolute error was 0.18 eV (20% of the mean size) in rev-vdW-DF2, 0.33 (37%) in r²SCAN+rVV10, 0.18 (21%) in optB88-vdW and 0.27 (30%) in RPBE. These are too few for a pass.", "A lower arrangement may exist. A fragment that is no step's reactant has seldom had such a start.", "Of 161 random states and tops on covered faces, a search twice as long from another seed found one lower by over 0.1 eV for 29 (18%), by 1.12 eV at most, and only a higher one for 25. It found one for 1 of the 2 that had none.", "In 14 random cases with no spin in the narrower cells, VASP's r²SCAN+rVV10 gave the saddles' heights over their two ends within 0.008 eV of this program's on average (1.0% of their mean size), and 0.04 eV at worst."], "outcome": "On the lowest proposed path DFT found no saddle, and its products relaxed straight back to the reactants. The path may rise further, so the barrier is a lower bound for it. The top is no stationary point: DFT relaxed it with its reacting coordinates held where PET-MAD's path was highest, and with springs on any other bond within the adsorbate that was about to part.", "top_above_the_reactants_eV": {"covered": {"rev-vdW-DF2": 0.47, "r²SCAN+rVV10": 0.47, "optB88-vdW": 0.46, "RPBE": 1.21, "range": "0.75 eV, 115% of their mean size (0.01 eV without RPBE)"}}, "top_above_the_free_molecule_eV": {"covered": {"rev-vdW-DF2": -0.56, "r²SCAN+rVV10": -0.58, "optB88-vdW": -0.88, "RPBE": 2.29, "range": "3.17 eV, 294% of their mean size (0.32 eV without RPBE)", "signs": "differ, but only by RPBE's"}}, "rates": {"about": "By transition-state theory, at kT/h over the highest in free energy of the top and the two sides, with no tunnelling, diffusion or count of equivalent paths. Where two fragments meet, a constant is per site, and is to be multiplied by both coverages. The adsorbate's atoms vibrate harmonically on a rigid slab, with imaginary modes and those under 50 cm⁻¹ raised to that, which understates the entropy of what is loosely bound. They leave out the layer's own vibrations and the entropy of its arrangements. The products apart have no energy here, so no rise to them is counted.", "°C": [200, 300, 400], "forward": {"rev-vdW-DF2_zero_point_change_to_the_top_eV": -0.01, "rev-vdW-DF2_prefactor_over_the_top_at_300_°C_per_s": "1.0e+12", "log10_rate_constant_per_s": {"rev-vdW-DF2": [7.1, 7.9, 8.6], "r²SCAN+rVV10": [7.1, 8.0, 8.6], "optB88-vdW": [7.2, 8.0, 8.6], "RPBE": [-0.8, 1.4, 3.0], "range": [8.0, 6.6, 5.6], "range_without_RPBE": [0.1, 0.1, 0.0]}}, "from_the_gas": {"about": "Of an ideal gas that is trapped at every collision, and then either leaves or takes this step, on 15 sites a nm². It assumes a free way to where the path begins, which may be a ready hole in the layer, so the real chance may be orders of magnitude lower.", "collisions_per_site_and_s_at_10_Pa": [4800.0, 4400.0, 4000.0], "log10_chance_per_collision_if_the_way_in_is_free": {"rev-vdW-DF2": [-2.7, -3.6, -4.2], "r²SCAN+rVV10": [-2.5, -3.4, -4.0], "optB88-vdW": [-0.1, -0.8, -1.8], "RPBE": [-33.1, -28.7, -25.5], "range": [33.0, 27.9, 23.7], "range_without_RPBE": [2.6, 2.8, 2.4]}}}, "in_rev-vdW-DF2": {"apart": {"Sc(MeCp)3*": "C to 1 Sc (×5)"}, "along_the_path": {"before": {"eV_against_the_top_on_the_structures_mesh": -0.07, "parting_Sc1–C35_Å": 2.68, "bonded": "C to 1 Sc (×5)"}, "top": {"eV_against_the_top_on_the_structures_mesh": 0.0, "parting_Sc1–C35_Å": 3.34, "bonded": "Sc to 1 Al; C to 1 Sc (×5)"}}, "at_the_top": {"bonds_to_the_slab_Å": {"Sc1–Al(s)": [3.23], "C32–Sc(s)": [2.67], "C33–Sc(s)": [2.58], "C35–Sc(s)": [2.48], "C37–Sc(s)": [2.49], "C39–Sc(s)": [2.58]}, "own_bonds_Å": {"Sc1–C6": 2.54, "C2–C6": 1.5, "Sc1–C7": 2.5, "C6–C7": 1.42, "Sc1–C9": 2.47, "C7–C9": 1.42, "Sc1–C11": 2.45, "C9–C11": 1.41, "Sc1–C13": 2.47, "C6–C13": 1.42, "C11–C13": 1.42, "Sc1–C19": 2.5, "C15–C19": 1.5, "Sc1–C20": 2.49, "C19–C20": 1.42, "Sc1–C22": 2.47, "C20–C22": 1.42, "Sc1–C24": 2.45, "C22–C24": 1.42, "Sc1–C26": 2.46, "C19–C26": 1.42, "C24–C26": 1.42, "C28–C32": 1.49, "C32–C33": 1.41, "C33–C35": 1.42, "C35–C37": 1.42, "C32–C39": 1.42, "C37–C39": 1.42}, "bader_charge_e": -0.34, "bader_charges_e": {"Sc1": 1.59, "C2": 0.04, "C6": -0.1, "C7": -0.17, "C9": -0.17, "C11": -0.18, "C13": -0.18, "C15": 0.04, "C19": -0.12, "C20": -0.17, "C22": -0.2, "C24": -0.17, "C26": -0.15, "C28": 0.04, "C32": -0.09, "C33": -0.15, "C35": -0.23, "C37": -0.2, "C39": -0.15}, "work_function_eV": {"the_layer_alone": 3.78, "with_it": 3.29}, "wavenumbers_cm-1": "36 45 60 66 71 79 82 87 103 116 125 129 135 153 175 197 200 216 227 241 246 273 285 314 318 326 336 344 348 391 585 588 592 596 598 600 627 633 634 729 740 743 760 764 773 786 820 826 831 834 839 853 854 856 917 935 937 963 966 967 1003 1005 1010 1013 1019 1028 1036 1043 1046 1049 1073 1086 1209 1211 1231 1233 1235 1237 1340 1345 1350 1358 1361 1362 1365 1371 1379 1384 1402 1405 1434 1439 1441 1444 1449 1457 1475 1482 1484 2923 2929 2933 2937 2951 2987 2988 2995 3018 3021 3038 3073 3113 3120 3123 3132 3136 3139 3160 3165 3190", "to_the_nearest_spectators_Å": ["H34–H(l) 1.95", "H21–H(l) 1.97", "H40–H(l) 1.99"]}}, "notes": ["The clean face's top is no saddle.", "In RPBE the reactant lies above the free molecule at this structure, so barriers and rates from that state mean little there."], "doubts": ["The barrier to getting through the layer from the gas has no estimate here, and may be what limits this step.", "Some of these results are doubtful; see the notes after them."], "notes_on_the_results": {"doubts": ["Sc(MeCp)3*, with the layer, moves an atom of the slab by about 1.24 Å, so it doesn't simply lie on the face as that was cut.", "The top, with the layer, moves an atom of the slab by about 1.41 Å, so it doesn't simply lie on the face as that was cut."]}, "run_times": ["a search for a fragment's layers with the learned potential PET-MAD (229 atoms): 9,139 s on 16 vCPUs (AMD EPYC).", "anneals by molecular dynamics, and relaxations with a learned potential, and not DFT (164 atoms): 35 s on one shared H100.", "relaxations with a learned potential, and not DFT (164 atoms): 1 s on one shared H100.", "rev-vdW-DF2 relaxation of a slab in our DFT code, 5 runs (164 atoms): 217 to 642 s each on 16 vCPUs (AMD EPYC, Intel Xeon).", "rev-vdW-DF2 single point on a slab in our DFT code, with a search for lower electronic states, 4 runs (164 to 204 atoms): 64 to 586 s each on 16 vCPUs (AMD EPYC, Intel Xeon).", "a search for a fragment's poses with the learned potential PET-MAD (152 atoms): 3,182 s on 16 vCPUs (AMD EPYC).", "a search for a step's saddles with the learned potential PET-MAD, 2 runs (152 to 204 atoms): 5,645 to 6,957 s each on 16 vCPUs (AMD EPYC, Intel Xeon).", "a search for a fragment's poses among spectators with the learned potential PET-MAD (204 atoms): 2,049 s on 16 vCPUs (AMD EPYC).", "rev-vdW-DF2 search for a saddle and its ends in our DFT code, with the learned potential PET-MAD choosing the steps (204 atoms): 1,157 s on 16 vCPUs (AMD EPYC).", "r²SCAN+rVV10 single point on a slab in our DFT code, with a search for lower electronic states, 2 runs (164 to 204 atoms): 145 to 269 s each on 16 vCPUs (AMD EPYC, Intel Xeon).", "optB88-vdW single point on a slab in our DFT code, with a search for lower electronic states, 2 runs (164 to 204 atoms): 65 to 83 s each on 16 vCPUs (AMD EPYC).", "RPBE single point on a slab in our DFT code, with a search for lower electronic states, 2 runs (164 to 204 atoms): 73 to 77 s each on 16 vCPUs (Intel Xeon).", "rev-vdW-DF2 force constants of an adsorbate by finite differences in our DFT code, 7 runs (204 atoms): 774 to 3,594 s each on 16 vCPUs (AMD EPYC, Intel Xeon)."]}